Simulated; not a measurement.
{"formula": "C13H12N2O5", "space_group": "P-1", "property": "electric field gradients and quadrupole couplings", "method": {"name": "r²SCAN+rVV10", "program": "dft", "known_error": "In our tests on 74 crystals, 83 quadrupole couplings of various elements lay typically 10% from the measured ones, and within 25% four times in five, though small ones can be far off."}, "notes": ["The gradients are for atoms at rest. Vzz is the tensor's principal value of largest size. A coupling is the size of eQVzz/h, for the isotope's tabulated quadrupole moment Q (Stone, IAEA, INDC(NDS)-0833, 2021). A site's number counts its element's sites in the structure's order.", "Our tests had no ²H, and no ¹⁴N in a molecule. Where water or a CH₃, NH₃ or NH₄ group turns, a measured coupling is an average, and can be far smaller."], "caution": "Some of these results are doubtful; see the notes after them.", "values": {"sites": {"C1": {"Vzz_1e21_V_per_m2": 2.72, "asymmetry": 0.19}, "C2": {"Vzz_1e21_V_per_m2": 2.53, "asymmetry": 0.78}, "C3": {"Vzz_1e21_V_per_m2": -3.05, "asymmetry": 0.3}, "C4": {"Vzz_1e21_V_per_m2": 2.1, "asymmetry": 0.26}, "C5": {"Vzz_1e21_V_per_m2": -1.43, "asymmetry": 0.64}, "C6": {"Vzz_1e21_V_per_m2": 2.77, "asymmetry": 0.56}, "C7": {"Vzz_1e21_V_per_m2": 2.71, "asymmetry": 0.89}, "C8": {"Vzz_1e21_V_per_m2": 0.77, "asymmetry": 0.26}, "C9": {"Vzz_1e21_V_per_m2": 3.58, "asymmetry": 0.11}, "C10": {"Vzz_1e21_V_per_m2": 3.6, "asymmetry": 0.14}, "C11": {"Vzz_1e21_V_per_m2": 3.56, "asymmetry": 0.31}, "C12": {"Vzz_1e21_V_per_m2": 5.62, "asymmetry": 0.1}, "C13": {"Vzz_1e21_V_per_m2": 2.79, "asymmetry": 0.13}, "H1": {"Vzz_1e21_V_per_m2": 2.93, "asymmetry": 0.09, "isotope": "2H", "quadrupole_coupling_size_MHz": 0.202, "highest_NQR_line_MHz": 0.156}, "H2": {"Vzz_1e21_V_per_m2": 2.84, "asymmetry": 0.02, "isotope": "2H", "quadrupole_coupling_size_MHz": 0.196, "highest_NQR_line_MHz": 0.148}, "H3": {"Vzz_1e21_V_per_m2": 2.83, "asymmetry": 0.03, "isotope": "2H", "quadrupole_coupling_size_MHz": 0.196, "highest_NQR_line_MHz": 0.148}, "H4": {"Vzz_1e21_V_per_m2": 2.67, "asymmetry": 0.08, "isotope": "2H", "quadrupole_coupling_size_MHz": 0.185, "highest_NQR_line_MHz": 0.142}, "H5": {"Vzz_1e21_V_per_m2": 2.69, "asymmetry": 0.07, "isotope": "2H", "quadrupole_coupling_size_MHz": 0.186, "highest_NQR_line_MHz": 0.143}, "H6": {"Vzz_1e21_V_per_m2": 2.85, "asymmetry": 0.04, "isotope": "2H", "quadrupole_coupling_size_MHz": 0.197, "highest_NQR_line_MHz": 0.15}, "H7": {"Vzz_1e21_V_per_m2": 2.81, "asymmetry": 0.02, "isotope": "2H", "quadrupole_coupling_size_MHz": 0.194, "highest_NQR_line_MHz": 0.147}, "H8": {"Vzz_1e21_V_per_m2": 2.65, "asymmetry": 0.07, "isotope": "2H", "quadrupole_coupling_size_MHz": 0.183, "highest_NQR_line_MHz": 0.14}, "H9": {"Vzz_1e21_V_per_m2": 2.87, "asymmetry": 0.04, "isotope": "2H", "quadrupole_coupling_size_MHz": 0.198, "highest_NQR_line_MHz": 0.151}, "H10": {"Vzz_1e21_V_per_m2": 2.62, "asymmetry": 0.09, "isotope": "2H", "quadrupole_coupling_size_MHz": 0.181, "highest_NQR_line_MHz": 0.14}, "H11": {"Vzz_1e21_V_per_m2": 2.74, "asymmetry": 0.08, "isotope": "2H", "quadrupole_coupling_size_MHz": 0.189, "highest_NQR_line_MHz": 0.146}, "H12": {"Vzz_1e21_V_per_m2": 2.87, "asymmetry": 0.06, "isotope": "2H", "quadrupole_coupling_size_MHz": 0.198, "highest_NQR_line_MHz": 0.151}, "O1": {"Vzz_1e21_V_per_m2": 14.7, "asymmetry": 0.32, "isotope": "17O", "quadrupole_coupling_size_MHz": 9.07, "highest_NQR_line_MHz": 2.67}, "O2": {"Vzz_1e21_V_per_m2": -21.6, "asymmetry": 0.63, "isotope": "17O", "quadrupole_coupling_size_MHz": 13.3, "highest_NQR_line_MHz": 3.75}, "O3": {"Vzz_1e21_V_per_m2": -22.0, "asymmetry": 0.57, "isotope": "17O", "quadrupole_coupling_size_MHz": 13.6, "highest_NQR_line_MHz": 3.86}, "O4": {"Vzz_1e21_V_per_m2": -14.5, "asymmetry": 0.11, "isotope": "17O", "quadrupole_coupling_size_MHz": 8.99, "highest_NQR_line_MHz": 2.69}, "O5": {"Vzz_1e21_V_per_m2": -14.5, "asymmetry": 0.07, "isotope": "17O", "quadrupole_coupling_size_MHz": 8.95, "highest_NQR_line_MHz": 2.68}, "N1": {"Vzz_1e21_V_per_m2": -2.1, "asymmetry": 0.19, "Vzz_axis": "at 62° to its shortest bond (to O)", "isotope": "14N", "quadrupole_coupling_size_MHz": 1.04, "highest_NQR_line_MHz": 0.827}, "N2": {"Vzz_1e21_V_per_m2": -7.67, "asymmetry": 0.09, "Vzz_axis": "at 89° to its shortest bond (to C)", "isotope": "14N", "quadrupole_coupling_size_MHz": 3.79, "highest_NQR_line_MHz": 2.93}}}, "structure": {"cell": {"a": 8.349, "b": 8.629, "c": 9.584, "alpha": 69.33, "beta": 80.78, "gamma": 63.74}, "sites": [["C", "2i", 0.0026, 0.0055, 0.2391], ["C", "2i", 0.021, 0.1162, 0.2993], ["C", "2i", 0.0217, 0.7855, 0.1476], ["C", "2i", 0.0949, 0.6313, 0.1041], ["C", "2i", 0.1261, 0.8422, 0.2037], ["C", "2i", 0.1819, 0.9581, 0.8034], ["C", "2i", 0.1871, 0.1104, 0.3411], ["C", "2i", 0.2425, 0.3844, 0.5224], ["C", "2i", 0.2794, 0.5299, 0.1171], ["C", "2i", 0.3007, 0.1117, 0.9077], ["C", "2i", 0.3101, 0.7374, 0.2163], ["C", "2i", 0.3088, 0.219, 0.4734], ["C", "2i", 0.3852, 0.5818, 0.1729], ["H", "2i", 0.0116, 0.5909, 0.062], ["H", "2i", 0.1495, 0.3789, 0.6159], ["H", "2i", 0.176, 0.5087, 0.4314], ["H", "2i", 0.285, 0.094, 0.027], ["H", "2i", 0.3017, 0.2448, 0.8471], ["H", "2i", 0.3423, 0.4079, 0.0841], ["H", "2i", 0.3562, 0.3929, 0.5564], ["H", "2i", 0.3748, 0.0923, 0.5629], ["H", "2i", 0.3924, 0.777, 0.26], ["H", "2i", 0.3999, 0.2247, 0.3784], ["H", "2i", 0.4254, 0.0054, 0.8871], ["H", "2i", 0.5274, 0.4988, 0.1837], ["O", "2i", 0.1533, 0.2114, 0.4286], ["O", "2i", 0.1725, 0.5808, 0.7717], ["O", "2i", 0.2256, 0.7559, 0.5612], ["O", "2i", 0.3234, 0.8322, 0.7946], ["O", "2i", 0.3338, 0.0262, 0.2972], ["N", "2i", 0.1412, 0.7287, 0.6759], ["N", "2i", 0.158, 0.0961, 0.8544]], "relaxed_in": "r²SCAN+rVV10", "starting_structure": "a measured one from the Crystallography Open Database"}, "ground_state": {"method": "r²SCAN+rVV10", "program": "dft", "energy_above_hull_meV_per_atom": 333, "magnetic_order": "none"}, "notes_on_the_results": {"notes": ["By Löwdin's projections, N1's p orbital along the axis of Vzz holds 1.13 electrons, and the two across it 1.05 each on average; N2's p orbital along the axis of Vzz holds 1.55 electrons, and the two across it 1.19 each on average. These counts move charge from anions to cations, so they compare only between sites with like neighbours, and to about 0.03 electron. In our tests such counts followed large changes of a gradient, but not always those of about 10%.", "Where the asymmetry is near 1, Vzz's sign and axis say little.", "The remaining notes are on the crystal's structure and ground state.", "Its volume ends 8% smaller than in the measured structure from which it began. The calculation leaves out thermal and zero-point expansion.", "In our tests on crystals of molecules, so narrow a gap in r²SCAN+rVV10 was typically 25 to 40% narrower than HSE06's, which may itself be too narrow."]}, "run_times": {"this_property": ["r²SCAN+rVV10 single point with electric field gradients (64 atoms, 80 k-points): 55 s on 16 vCPUs (Intel Xeon).", "r²SCAN+rVV10 single point (64 atoms, 80 k-points): 47 s on 16 vCPUs (Intel Xeon).", "Together these used 27 vCPU-minutes."]}}